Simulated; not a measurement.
{"material": "amorphous Co₇₄P₁₈Nb₈", "nominal_atomic_percent": {"Co": 74.0, "Nb": 8.0, "P": 18.0}, "how_its_cells_were_made": "The learned potential PET-OMat-S 1.0 cooled 4 melts of about 100 atoms (starting temperature 1900 to 2100 K) at 21 to 23 K/ps, with its pressure corrected to DFT's, to 45% of their starting temperature, and then to 300 K in a few ps. VASP, in r²SCAN at one k-point, with collinear spin from a ferromagnetic start, then relaxed each glass's atoms and volume at 0 K. So fast a quench leaves more disorder than a real glass has, and the composition may really crystallise or unmix.", "cell": "Number 3 of 4. One cell's values scatter about the glass's.", "atoms_in_the_cell": {"Co": 74, "Nb": 8, "P": 18}, "structure": {"method": "A learned potential's quench, relaxed in r²SCAN by VASP.", "cubic_cell_side_angstrom": 10.44, "positions_angstrom": {"Co": [[10.35, 6.04, 4.68], [8.33, 0.51, 9.77], [1.04, 8.27, 5.12], [10.14, 3.13, 2.14], [8.4, 5.43, 6.39], [7.41, 8.85, 8.8], [6.23, 4.75, 9.82], [7.61, 2.5, 8.47], [7.55, 2.42, 2.71], [3.35, 6.16, 10.33], [4.5, 5.81, 8.1], [0.74, 9.69, 0.87], [8.79, 8.74, 0.47], [2.22, 5.36, 8.37], [5.05, 0.47, 1.46], [2.73, 8.2, 0.75], [3.81, 3.59, 7.3], [6.26, 7.88, 4.34], [8.2, 2.9, 0.36], [8.94, 8.27, 4.3], [3.69, 1.04, 8.22], [4.14, 4.54, 1.42], [9.86, 3.3, 7.4], [9.51, 3.64, 4.8], [2.59, 6.79, 6.53], [5.61, 9.85, 5.56], [7.54, 8.05, 6.47], [3.64, 2.12, 2.64], [8.43, 4.88, 8.84], [2.82, 10.01, 2.22], [3.31, 6.61, 2.31], [1.18, 0.49, 7.89], [4.23, 5.28, 5.67], [3.94, 2.9, 5.0], [1.02, 8.23, 7.66], [7.19, 7.52, 2.19], [9.46, 6.94, 2.1], [6.22, 4.31, 7.27], [1.51, 2.39, 4.04], [7.87, 6.62, 10.42], [5.64, 1.55, 4.06], [9.11, 7.35, 8.43], [0.17, 5.79, 7.32], [10.41, 1.51, 5.78], [5.61, 2.78, 0.8], [1.06, 5.53, 2.24], [3.18, 7.82, 8.65], [5.24, 9.59, 7.97], [9.71, 9.62, 6.59], [3.11, 4.5, 3.58], [5.35, 5.85, 3.39], [2.51, 1.77, 6.4], [5.44, 6.6, 0.85], [6.5, 3.92, 4.81], [3.79, 3.99, 9.6], [9.31, 0.77, 1.7], [10.04, 9.51, 9.14], [1.26, 7.97, 2.68], [1.29, 1.35, 1.79], [5.94, 0.83, 9.49], [9.61, 4.94, 0.57], [0.62, 10.34, 3.64], [7.89, 1.59, 4.99], [4.94, 7.68, 6.62], [4.92, 8.4, 2.18], [1.71, 4.38, 0.2], [3.14, 9.45, 6.72], [6.81, 6.5, 8.14], [7.49, 0.23, 7.34], [7.87, 6.08, 4.08], [6.35, 9.06, 0.37], [1.86, 2.88, 8.45], [3.07, 0.56, 4.5], [4.02, 9.8, 10.07]], "Nb": [[3.65, 8.13, 4.46], [7.21, 9.97, 2.97], [0.03, 2.04, 10.05], [0.64, 7.01, 10.13], [7.21, 4.85, 1.79], [3.11, 1.72, 0.14], [1.5, 4.13, 5.92], [5.58, 1.7, 6.64]], "P": [[9.72, 7.42, 6.23], [6.3, 6.08, 5.76], [2.03, 6.24, 4.3], [4.73, 10.14, 3.48], [9.46, 4.95, 3.02], [7.93, 3.18, 6.41], [1.34, 10.29, 5.75], [1.97, 3.42, 2.07], [1.91, 9.53, 9.39], [7.86, 9.91, 5.34], [9.63, 1.67, 3.69], [5.35, 3.49, 3.01], [7.1, 1.06, 1.0], [0.23, 4.47, 9.07], [9.67, 9.12, 2.44], [5.3, 7.67, 9.33], [5.42, 2.85, 8.88], [9.48, 1.12, 7.88]]}}, "density": {"method": "The volume that VASP's r²SCAN gave after the learned potential's quench.", "known_error": "Against 31 measured amorphous metals it was 3% high on average, and its root-mean-square error in a change was 9%.", "g_per_cm3": 8.26}}